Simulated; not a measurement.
{"formula": "CaMg2In", "space_group": "Pmmn", "property": "orbital make-up of the electronic states", "method": {"name": "r²SCAN, with Löwdin's projections of the states", "program": "our DFT code", "known_error": "In our tests on 61 crystals, our DFT code and VASP agreed within 0.05 eV on a centre and 1 point on a share nine times in ten, but another choice of orbitals often changes a share by 10 to 60% of itself, and typically moves a centre by 0.1 eV, or by 0.3 for an early metal's d and 0.7 for a metal's p."}, "notes": ["Our DFT code projects the states on free atoms' orbitals, made orthogonal by Löwdin's method, and our own script averages over energy, so counts and shares are approximate.", "A shell's centre is the mean energy of the middle 80% of its filled states, over all its element's atoms, and its marks are the means around their 10% and 90% points. Its count includes its share of the bonds, so a formally empty shell has one too.", "Energies are from the Fermi level, and states are counted down to −17 eV. A shell may have gaps between its marks, so its centre is a mean and needn't be a level. Weight in a distant band can pull a mark far out, and the centre too.", "Densities of states are of both spins, and are converged to about 5%, except beside narrow peaks and in dips. Those at the Fermi level are averaged over about 0.1 eV, so beside a steep edge they take in its tail.", "The empty d shell of Ca is projected on for the shares, and not for the counts.", "The d shell of Ca is wide enough to take in part of the neighbours' states, so its weight at the Fermi level can be too high.", "These states are calculated without spin–orbit coupling, which would split In 5p."], "caution": "Some of these results are doubtful; see the notes after them.", "values": {"filled_shells": {"In 5s": {"electrons_per_atom": 1.6, "centre_eV": -5.69, "lower_mark_eV": -7.1, "upper_mark_eV": -2.6}, "In 5p": {"electrons_per_atom": 3.9, "centre_eV": -1.93, "lower_mark_eV": -3.9, "upper_mark_eV": -0.5}}, "states_at_the_fermi_level_per_eV_per_atom": 0.35, "mean_states_per_eV_per_atom_in_ranges_from_the_fermi_level": {"−1.5 to 0 eV": 0.5, "−0.3 to 0 eV": 0.41, "0 to 0.3 eV": 0.35, "0 to 1.5 eV": 0.44}, "shares_at_the_fermi_level_percent": {"Ca 3d": 34, "In 5p": 25, "In 5s": 1, "the rest": 40}, "states_at_the_fermi_level_per_eV_per_atom_of_its_element": {"Ca 3d": 0.47, "In 5s": 0.017, "In 5p": 0.36}}, "structure": {"origin_choice": 2, "cell": {"a": 4.897, "b": 6.227, "c": 6.94}, "sites": [["Ca", "2a", 0.25, 0.25, 0.0811], ["Mg", "4e", 0.25, 0.5009, 0.6304], ["In", "2b", 0.25, 0.75, 0.2468]], "relaxed_in": "r²SCAN", "starting_structure": "a calculated one from the Alexandria database"}, "ground_state": {"method": "r²SCAN", "program": "our DFT code", "energy_above_hull_meV_per_atom": 29, "magnetic_order": "none"}, "notes_on_the_results": {"notes": ["Within 1.5 eV of the Fermi level the density of states, per eV and atom and averaged over about 0.1 eV, is highest (0.68) at −1.30 eV. Within 1.5 eV of the Fermi level it is lowest (0.34) at +0.10 eV.", "The rest of the states lies in shells that aren't named, such as most elements' outer s, or in no orbital, as between the atoms. At the Fermi level it is so large that the named shells are a poor description. Most metals' empty p shells aren't projected on, so their neighbours' counts and shares take in part of that weight."]}, "run_times": {"this_property": ["Our DFT code, r²SCAN single point with density of states, 2 runs (8 atoms, 210 k-points, 1,540-point k-mesh for the density of states): 18 to 21 s each on 16 vCPUs (AMD EPYC).", "Of these, the runs added for the analysis of the shells (methods run: r²SCAN) used 5.6 vCPU-minutes.", "Of these, the runs added for the analysis of the Fermi level (methods run: r²SCAN) used 4.8 vCPU-minutes.", "A calculation may also rest on runs that weren't added for it."]}}